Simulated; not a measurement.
{"material": "amorphous Y₀.₇Zr₀.₃O₁.₄₁N₀.₁₆ on Si", "family": "amorphous insulators on silicon, germanium and other cubic channels", "design": {"channel": "Si", "host": "Y", "guest": "Zr", "share": 0.3, "nitrogen": 0.1}, "what": "one periodic stack of amorphous Y₀.₇Zr₀.₃O₁.₄₁N₀.₁₆ and Si(001), with two interfaces", "formula": "Y30Zr13N8O75Si88", "method": "A stack is periodic, with two abrupt interfaces on Si(001), and has no native oxide, interlayer, hydrogen or fixed charge. The insulator has just enough extra anions to take the electrons of the faces' cut bonds. The insulator was melted and quenched between the faces by the learned potential PET-MAD, with every mass set to 25 u, under restraints that keep the channel whole, its back bonds free of anions, the anions apart and the film unpolarised. Then r²SCAN relaxed it for up to about eight steps at one k-point, with the channel's inner planes held, and lined up the two sides by the potentials at their atoms. The insulator's edges are medians over 6 cells of the glass alone, which PET-MAD quenched and r²SCAN relaxed. They are from PBE0 with 1/ε∞ of exact exchange, in one snapshot of PET-MAD's zero-point and 300 K vibrations. The channel's edges are HSE06's at r²SCAN's lattice, with the valence edge raised as spin–orbit coupling raises r²SCAN's. The code is our DFT code, but for the channel's lattice and spin–orbit shift and the glass's ε∞, which are VASP's.", "check_against_measurements": {"summary": "This method failed its check, against internal photoemission from one group on 12 channels and photoemission from seven groups on silicon. Between channels, a change in the insulator's conduction edge over the channel's valence edge was 0.68 eV off (root mean square), where 0.5 was allowed and predicting no change gives 0.70. A change of insulator was 0.69 eV off for electrons, against 0.64, and 0.87 for holes, against 0.92. Without silica, both were about twice as far off as predicting no change. Against internal photoemission, the conduction edges of insulators other than silica lay 0.5 eV too low on silicon, on average, and 0.5 eV too high on germanium. Barriers for holes were 0.7 eV too high on average, and Al₂O₃'s and HfO₂'s on silicon 0.9 to 2.3 eV too high. Nine of the alloy channels weren't compared, SiGe among them. The channel's gap, which the barrier for electrons subtracts, is unchecked, as are the density, the permittivity and the bonds.", "properties": {}}, "caveats": ["The potential feels no long-range field, and it sets where the ions near the interface end up, and so the interface's dipole. Melting eight pairs again in r²SCAN moved their mean barriers by up to 0.7 eV, and the standard errors leave that out.", "A stack has a gap if r²SCAN gives it over 0.3 eV at its one k-point. The others are averaged in, and the mean is unsound if they are the majority.", "By our own rule, a cell is partly crystallised if its cations' strongest Bragg peak is over half a perfect crystal's. Glassy ones have 0.15 to 0.4 of it, and some lie between.", "The hybrid's gaps of these glasses can miss those of real films by about 2 eV either way. Silica's is 9.9 eV against a measured 8.9 (Afanas'ev and Stesmans, 2000)."], "against_photoemission": "This very pair wasn't compared. In the check's Y₂O₃ on Si, the insulator's conduction edge over the channel's valence edge is 0.13 eV below the median of 2 series of measurements (whose values span 0.4 eV), and the barrier for holes is 0.14 eV below the median of 2 series of measurements (whose values span 0.8 eV). Nitrogen moves the valence edge, and this design may miss by another amount.", "this_stack": {"electron_barrier_ev": 1.469, "hole_barrier_ev": 2.255, "r2scan_gap_at_one_k_point_ev": 1.056}, "mean_of_all_stacks": {"electron_barrier_ev": 1.477, "hole_barrier_ev": 2.247, "percent_with_a_gap": 100.0}, "partly_crystallised": false, "strongest_bragg_peak_of_the_cations": 0.45, "mean_atom_of_the_channel_faces": {"bonds_to_insulator_anions": 2.0, "bonds_to_insulator_cations": 0.0, "bonds_along_the_face": 0.0, "share_with_under_four_bonds": 0.0}, "largest_force_left_ev_angstrom": 0.1, "quench_ps": 13.8, "structure_from_learned_potential": {"lattice_angstrom": [[10.88, 0.0, 0.0], [0.0, 10.88, 0.0], [0.0, 0.0, 30.497]], "sites_fractional": [["Si", 0.9821, 0.9818, 0.4518], ["Si", 0.2821, 0.2811, 0.452], ["Si", 0.9905, 0.4722, 0.4515], ["Si", 0.2691, 0.7611, 0.4399], ["Si", 0.486, 0.9644, 0.4473], ["Si", 0.7642, 0.2811, 0.4541], ["Si", 0.4924, 0.496, 0.4424], ["Si", 0.7914, 0.7583, 0.4482], ["Si", 0.1305, 0.3699, 0.4045], ["Si", 0.3811, 0.1245, 0.4078], ["Si", 0.122, 0.8802, 0.4029], ["Si", 0.3763, 0.6231, 0.3964], ["Si", 0.6367, 0.3814, 0.4017], ["Si", 0.8691, 0.1266, 0.4085], ["Si", 0.6362, 0.8653, 0.4041], ["Si", 0.8926, 0.6193, 0.403], ["Si", 0.9988, 0.2457, 0.3602], ["Si", 0.252, 0.0055, 0.3592], ["Si", 0.0051, 0.7511, 0.357], ["Si", 0.2459, 0.4961, 0.3562], ["Si", 0.5042, 0.2509, 0.3595], ["Si", 0.7514, 0.0021, 0.3593], ["Si", 0.5059, 0.7514, 0.3561], ["Si", 0.7564, 0.5063, 0.3569], ["Si", 0.125, 0.125, 0.3121], ["Si", 0.375, 0.375, 0.3121], ["Si", 0.125, 0.625, 0.3121], ["Si", 0.375, 0.875, 0.3121], ["Si", 0.625, 0.125, 0.3121], ["Si", 0.875, 0.375, 0.3121], ["Si", 0.625, 0.625, 0.3121], ["Si", 0.875, 0.875, 0.3121], ["Si", 0.0, 0.0, 0.2676], ["Si", 0.25, 0.25, 0.2676], ["Si", 0.0, 0.5, 0.2676], ["Si", 0.25, 0.75, 0.2676], ["Si", 0.5, 0.0, 0.2676], ["Si", 0.75, 0.25, 0.2676], ["Si", 0.5, 0.5, 0.2676], ["Si", 0.75, 0.75, 0.2676], ["Si", 0.125, 0.375, 0.223], ["Si", 0.375, 0.125, 0.223], ["Si", 0.125, 0.875, 0.223], ["Si", 0.375, 0.625, 0.223], ["Si", 0.625, 0.375, 0.223], ["Si", 0.875, 0.125, 0.223], ["Si", 0.625, 0.875, 0.223], ["Si", 0.875, 0.625, 0.223], ["Si", 0.0, 0.25, 0.1784], ["Si", 0.25, 0.0, 0.1784], ["Si", 0.0, 0.75, 0.1784], ["Si", 0.25, 0.5, 0.1784], ["Si", 0.5, 0.25, 0.1784], ["Si", 0.75, 0.0, 0.1784], ["Si", 0.5, 0.75, 0.1784], ["Si", 0.75, 0.5, 0.1784], ["Si", 0.125, 0.125, 0.1338], ["Si", 0.375, 0.375, 0.1338], ["Si", 0.125, 0.625, 0.1338], ["Si", 0.375, 0.875, 0.1338], ["Si", 0.625, 0.125, 0.1338], ["Si", 0.875, 0.375, 0.1338], ["Si", 0.625, 0.625, 0.1338], ["Si", 0.875, 0.875, 0.1338], ["Si", 0.002, 0.9993, 0.0886], ["Si", 0.2499, 0.2467, 0.0894], ["Si", 0.9963, 0.5076, 0.0888], ["Si", 0.2463, 0.7508, 0.0897], ["Si", 0.5026, 0.0012, 0.0862], ["Si", 0.7474, 0.2508, 0.0896], ["Si", 0.4994, 0.5044, 0.0901], ["Si", 0.7452, 0.7535, 0.0866], ["Si", 0.1252, 0.3785, 0.0484], ["Si", 0.3719, 0.1248, 0.0415], ["Si", 0.1258, 0.8731, 0.0424], ["Si", 0.3738, 0.6296, 0.0467], ["Si", 0.6233, 0.3802, 0.0458], ["Si", 0.8748, 0.1263, 0.0461], ["Si", 0.6252, 0.8784, 0.0376], ["Si", 0.8714, 0.6318, 0.0407], ["Si", 0.9855, 0.2725, 0.0052], ["Si", 0.2699, 0.9746, 0.9971], ["Si", 0.9766, 0.7798, 0.9961], ["Si", 0.2614, 0.4887, 0.0048], ["Si", 0.4748, 0.2816, 0.0025], ["Si", 0.7713, 0.9992, 0.9953], ["Si", 0.4746, 0.7628, 0.9977], ["Si", 0.77, 0.4747, 0.9995], ["Y", 0.642, 0.6186, 0.6227], ["O", 0.4515, 0.1324, 0.7703], ["Zr", 0.52, 0.2272, 0.8252], ["N", 0.4502, 0.6669, 0.8096], ["O", 0.527, 0.9777, 0.4982], ["O", 0.8581, 0.0233, 0.6469], ["Zr", 0.8053, 0.7792, 0.553], ["Y", 0.5159, 0.7066, 0.8841], ["O", 0.1567, 0.6104, 0.8287], ["O", 0.3154, 0.5326, 0.7468], ["O", 0.0434, 0.2297, 0.9585], ["O", 0.0369, 0.6518, 0.6593], ["O", 0.4343, 0.8884, 0.8625], ["O", 0.2057, 0.2225, 0.7538], ["O", 0.1177, 0.0863, 0.8742], ["Y", 0.0479, 0.8865, 0.8219], ["O", 0.9202, 0.871, 0.7163], ["O", 0.2427, 0.7023, 0.4876], ["Zr", 0.9387, 0.52, 0.6271], ["O", 0.2105, 0.014, 0.9499], ["O", 0.7021, 0.893, 0.8075], ["Y", 0.6991, 0.2679, 0.9147], ["O", 0.3019, 0.8418, 0.5645], ["O", 0.3754, 0.8728, 0.9831], ["O", 0.2496, 0.9978, 0.8124], ["O", 0.3606, 0.354, 0.8129], ["O", 0.1999, 0.8128, 0.7626], ["Y", 0.4309, 0.4036, 0.5359], ["Zr", 0.4941, 0.0389, 0.7171], ["Y", 0.1501, 0.6458, 0.7224], ["O", 0.6669, 0.6007, 0.7525], ["Y", 0.1786, 0.0214, 0.7362], ["O", 0.7299, 0.5014, 0.9489], ["O", 0.727, 0.2783, 0.6584], ["Zr", 0.0308, 0.3489, 0.8962], ["Y", 0.0673, 0.328, 0.5387], ["O", 0.3712, 0.3121, 0.6002], ["O", 0.2451, 0.274, 0.504], ["Y", 0.2463, 0.1666, 0.6417], ["O", 0.7886, 0.5437, 0.6661], ["O", 0.6733, 0.1383, 0.8529], ["O", 0.0488, 0.0316, 0.4955], ["Y", 0.9733, 0.8432, 0.6452], ["Zr", 0.3185, 0.5374, 0.8164], ["O", 0.1461, 0.9321, 0.6273], ["N", 0.5742, 0.3721, 0.8652], ["O", 0.8852, 0.2271, 0.8917], ["O", 0.9292, 0.728, 0.801], ["O", 0.694, 0.6163, 0.8588], ["O", 0.7727, 0.9592, 0.5602], ["O", 0.6872, 0.8162, 0.9065], ["Y", 0.3322, 0.8421, 0.6387], ["O", 0.5358, 0.7782, 0.6577], ["O", 0.893, 0.3503, 0.5752], ["O", 0.3946, 0.3852, 0.4591], ["O", 0.9014, 0.9488, 0.8711], ["Zr", 0.0642, 0.3086, 0.7182], ["O", 0.7562, 0.0709, 0.9482], ["Y", 0.2102, 0.2177, 0.8265], ["O", 0.8909, 0.9048, 0.9832], ["Zr", 0.7208, 0.9527, 0.866], ["Zr", 0.6399, 0.4945, 0.8137], ["O", 0.3535, 0.5628, 0.8857], ["O", 0.4673, 0.208, 0.6826], ["O", 0.5097, 0.6855, 0.9553], ["N", 0.329, 0.0061, 0.6849], ["O", 0.2967, 0.6681, 0.6718], ["Y", 0.815, 0.6543, 0.9128], ["O", 0.1801, 0.8346, 0.878], ["Zr", 0.3708, 0.839, 0.7985], ["O", 0.8807, 0.8724, 0.467], ["O", 0.1948, 0.5445, 0.9628], ["N", 0.5107, 0.4702, 0.6722], ["N", 0.6719, 0.2687, 0.4996], ["O", 0.2259, 0.3456, 0.679], ["O", 0.8691, 0.2461, 0.7404], ["O", 0.6102, 0.7473, 0.5645], ["O", 0.1142, 0.4829, 0.5889], ["N", 0.0348, 0.3275, 0.8296], ["O", 0.801, 0.4175, 0.8034], ["Y", 0.6754, 0.9454, 0.6317], ["O", 0.7636, 0.6857, 0.4942], ["Y", 0.975, 0.5264, 0.8106], ["Zr", 0.2811, 0.9926, 0.8844], ["O", 0.2095, 0.3364, 0.893], ["Y", 0.4784, 0.6465, 0.717], ["Y", 0.7341, 0.4057, 0.7147], ["O", 0.5237, 0.5536, 0.4913], ["Y", 0.8774, 0.216, 0.8141], ["N", 0.8863, 0.3711, 0.4734], ["Y", 0.1315, 0.9636, 0.5569], ["Y", 0.1573, 0.6446, 0.9034], ["Y", 0.7783, 0.776, 0.759], ["Y", 0.7578, 0.4467, 0.5305], ["O", 0.6788, 0.008, 0.7051], ["O", 0.8715, 0.3641, 0.9896], ["O", 0.5773, 0.3511, 0.7698], ["O", 0.7914, 0.7828, 0.6228], ["Y", 0.3892, 0.3342, 0.7326], ["O", 0.3862, 0.1607, 0.8694], ["O", 0.0599, 0.5155, 0.4978], ["O", 0.0999, 0.1675, 0.5864], ["O", 0.8271, 0.5902, 0.5769], ["O", 0.9724, 0.3684, 0.6632], ["O", 0.0056, 0.7949, 0.5631], ["Zr", 0.5589, 0.2997, 0.6325], ["Y", 0.9873, 0.0537, 0.926], ["Y", 0.3949, 0.371, 0.9085], ["O", 0.0397, 0.4878, 0.744], ["O", 0.5292, 0.2529, 0.9538], ["Y", 0.3015, 0.4874, 0.6323], ["O", 0.4735, 0.8625, 0.7471], ["N", 0.047, 0.1305, 0.69], ["Y", 0.6473, 0.0943, 0.5341], ["O", 0.3674, 0.3857, 0.9864], ["O", 0.5865, 0.1193, 0.6009], ["O", 0.3836, 0.8531, 0.4565], ["O", 0.977, 0.0449, 0.7794], ["O", 0.9988, 0.7282, 0.9466], ["Y", 0.1465, 0.6436, 0.5447], ["Zr", 0.8802, 0.0591, 0.7154], ["Y", 0.9166, 0.2068, 0.6257], ["O", 0.3486, 0.5729, 0.5637], ["O", 0.5982, 0.4293, 0.5795], ["O", 0.9764, 0.5299, 0.8897], ["Y", 0.4443, 0.7422, 0.5249]]}, "structure_after_r2scan": {"lattice_angstrom": [[10.88, 0.0, 0.0], [0.0, 10.88, 0.0], [0.0, 0.0, 30.497]], "sites_fractional": [["Si", 0.9821, 0.9809, 0.4493], ["Si", 0.2776, 0.2817, 0.4506], ["Si", 0.9865, 0.4738, 0.4509], ["Si", 0.2676, 0.7571, 0.4384], ["Si", 0.4823, 0.9632, 0.4461], ["Si", 0.7633, 0.2794, 0.4533], ["Si", 0.4901, 0.4941, 0.4418], ["Si", 0.7865, 0.7607, 0.4463], ["Si", 0.1272, 0.3722, 0.4041], ["Si", 0.3781, 0.1243, 0.4075], ["Si", 0.1219, 0.8779, 0.4019], ["Si", 0.3762, 0.6212, 0.3954], ["Si", 0.6361, 0.3802, 0.4017], ["Si", 0.8688, 0.1266, 0.4078], ["Si", 0.6334, 0.8675, 0.4031], ["Si", 0.8889, 0.6199, 0.4025], ["Si", 0.9982, 0.246, 0.3595], ["Si", 0.2515, 0.0045, 0.3586], ["Si", 0.0034, 0.7499, 0.3564], ["Si", 0.2452, 0.495, 0.3557], ["Si", 0.5028, 0.2509, 0.3592], ["Si", 0.7518, 0.0021, 0.3585], ["Si", 0.5051, 0.7512, 0.3556], ["Si", 0.7544, 0.5051, 0.3564], ["Si", 0.125, 0.125, 0.3121], ["Si", 0.375, 0.375, 0.3121], ["Si", 0.125, 0.625, 0.3121], ["Si", 0.375, 0.875, 0.3121], ["Si", 0.625, 0.125, 0.3121], ["Si", 0.875, 0.375, 0.3121], ["Si", 0.625, 0.625, 0.3121], ["Si", 0.875, 0.875, 0.3121], ["Si", 0.0, 0.0, 0.2676], ["Si", 0.25, 0.25, 0.2676], ["Si", 0.0, 0.5, 0.2676], ["Si", 0.25, 0.75, 0.2676], ["Si", 0.5, 0.0, 0.2676], ["Si", 0.75, 0.25, 0.2676], ["Si", 0.5, 0.5, 0.2676], ["Si", 0.75, 0.75, 0.2676], ["Si", 0.125, 0.375, 0.223], ["Si", 0.375, 0.125, 0.223], ["Si", 0.125, 0.875, 0.223], ["Si", 0.375, 0.625, 0.223], ["Si", 0.625, 0.375, 0.223], ["Si", 0.875, 0.125, 0.223], ["Si", 0.625, 0.875, 0.223], ["Si", 0.875, 0.625, 0.223], ["Si", 0.0, 0.25, 0.1784], ["Si", 0.25, 0.0, 0.1784], ["Si", 0.0, 0.75, 0.1784], ["Si", 0.25, 0.5, 0.1784], ["Si", 0.5, 0.25, 0.1784], ["Si", 0.75, 0.0, 0.1784], ["Si", 0.5, 0.75, 0.1784], ["Si", 0.75, 0.5, 0.1784], ["Si", 0.125, 0.125, 0.1338], ["Si", 0.375, 0.375, 0.1338], ["Si", 0.125, 0.625, 0.1338], ["Si", 0.375, 0.875, 0.1338], ["Si", 0.625, 0.125, 0.1338], ["Si", 0.875, 0.375, 0.1338], ["Si", 0.625, 0.625, 0.1338], ["Si", 0.875, 0.875, 0.1338], ["Si", 0.0011, 0.9989, 0.0883], ["Si", 0.2491, 0.2471, 0.0892], ["Si", 0.996, 0.5069, 0.0886], ["Si", 0.2467, 0.7501, 0.0895], ["Si", 0.5016, 0.001, 0.0862], ["Si", 0.748, 0.25, 0.0893], ["Si", 0.4991, 0.5039, 0.0899], ["Si", 0.7446, 0.7537, 0.0864], ["Si", 0.1239, 0.3779, 0.0478], ["Si", 0.3696, 0.1233, 0.0411], ["Si", 0.1235, 0.8708, 0.0421], ["Si", 0.3735, 0.6284, 0.046], ["Si", 0.6216, 0.3771, 0.0455], ["Si", 0.8743, 0.1254, 0.045], ["Si", 0.6236, 0.8776, 0.0371], ["Si", 0.8684, 0.6296, 0.0403], ["Si", 0.9848, 0.2719, 0.0042], ["Si", 0.2674, 0.9721, 0.9968], ["Si", 0.9739, 0.7767, 0.9955], ["Si", 0.2605, 0.488, 0.0042], ["Si", 0.4734, 0.2789, 0.0018], ["Si", 0.7704, 0.997, 0.9946], ["Si", 0.473, 0.7616, 0.9968], ["Si", 0.7665, 0.4712, 0.999], ["Y", 0.6321, 0.6169, 0.6218], ["O", 0.443, 0.1305, 0.7698], ["Zr", 0.5137, 0.2259, 0.8244], ["N", 0.445, 0.6645, 0.8068], ["O", 0.5205, 0.9763, 0.4973], ["O", 0.8507, 0.0222, 0.6459], ["Zr", 0.7967, 0.7781, 0.5524], ["Y", 0.5129, 0.7063, 0.8825], ["O", 0.1499, 0.61, 0.8273], ["O", 0.3056, 0.5309, 0.7458], ["O", 0.0417, 0.2299, 0.9571], ["O", 0.0291, 0.6503, 0.6573], ["O", 0.4241, 0.8842, 0.8614], ["O", 0.1985, 0.2218, 0.7524], ["O", 0.115, 0.0915, 0.8746], ["Y", 0.0414, 0.8812, 0.8204], ["O", 0.9118, 0.8687, 0.7151], ["O", 0.2408, 0.6976, 0.4861], ["Zr", 0.9304, 0.5173, 0.6252], ["O", 0.207, 0.0115, 0.9496], ["O", 0.6957, 0.8917, 0.8098], ["Y", 0.6943, 0.2697, 0.9137], ["O", 0.2904, 0.837, 0.5634], ["O", 0.3731, 0.871, 0.9823], ["O", 0.2397, 0.9955, 0.8117], ["O", 0.3541, 0.3529, 0.8104], ["O", 0.194, 0.8113, 0.7609], ["Y", 0.4211, 0.403, 0.5359], ["Zr", 0.4873, 0.039, 0.7167], ["Y", 0.1393, 0.6439, 0.7216], ["O", 0.6605, 0.6004, 0.7506], ["Y", 0.1721, 0.0201, 0.7361], ["O", 0.7242, 0.4943, 0.948], ["O", 0.7187, 0.2778, 0.6573], ["Zr", 0.0269, 0.3475, 0.8946], ["Y", 0.0596, 0.3295, 0.5375], ["O", 0.3627, 0.3111, 0.5994], ["O", 0.2389, 0.2763, 0.5027], ["Y", 0.234, 0.1635, 0.6412], ["O", 0.7796, 0.5403, 0.6636], ["O", 0.6682, 0.1386, 0.8516], ["O", 0.0473, 0.0296, 0.4935], ["Y", 0.9652, 0.8422, 0.6442], ["Zr", 0.3116, 0.5359, 0.8155], ["O", 0.1389, 0.933, 0.6264], ["N", 0.5668, 0.3726, 0.864], ["O", 0.8804, 0.2261, 0.8907], ["O", 0.9226, 0.7255, 0.7981], ["O", 0.6914, 0.6122, 0.8576], ["O", 0.7652, 0.9583, 0.5595], ["O", 0.6847, 0.8127, 0.9061], ["Y", 0.3238, 0.8401, 0.6378], ["O", 0.5267, 0.777, 0.6565], ["O", 0.8856, 0.3527, 0.5747], ["O", 0.392, 0.3834, 0.4578], ["O", 0.9001, 0.9489, 0.8702], ["Zr", 0.0556, 0.3064, 0.7177], ["O", 0.7529, 0.0656, 0.9466], ["Y", 0.2054, 0.217, 0.8252], ["O", 0.8896, 0.9024, 0.982], ["Zr", 0.7196, 0.9539, 0.8679], ["Zr", 0.6336, 0.4934, 0.812], ["O", 0.3499, 0.5653, 0.8837], ["O", 0.4604, 0.2073, 0.6825], ["O", 0.5059, 0.6855, 0.9537], ["N", 0.3218, 0.0046, 0.6842], ["O", 0.2878, 0.667, 0.6713], ["Y", 0.8095, 0.6495, 0.9132], ["O", 0.1696, 0.835, 0.8776], ["Zr", 0.3635, 0.8374, 0.7974], ["O", 0.8783, 0.8739, 0.4636], ["O", 0.1968, 0.5401, 0.9608], ["N", 0.5002, 0.4695, 0.6707], ["N", 0.6711, 0.2643, 0.4984], ["O", 0.2158, 0.3444, 0.6779], ["O", 0.8623, 0.2426, 0.7393], ["O", 0.6018, 0.7454, 0.5636], ["O", 0.1069, 0.483, 0.5874], ["N", 0.0287, 0.326, 0.8278], ["O", 0.7942, 0.415, 0.8008], ["Y", 0.6674, 0.9446, 0.6317], ["O", 0.7561, 0.691, 0.4926], ["Y", 0.9664, 0.5251, 0.8098], ["Zr", 0.2745, 0.992, 0.8838], ["O", 0.2062, 0.3425, 0.8898], ["Y", 0.4688, 0.6458, 0.7165], ["Y", 0.7294, 0.4048, 0.7141], ["O", 0.5196, 0.5514, 0.4909], ["Y", 0.8708, 0.2128, 0.8132], ["N", 0.8832, 0.3718, 0.4723], ["Y", 0.1224, 0.9634, 0.556], ["Y", 0.1526, 0.6432, 0.9023], ["Y", 0.7676, 0.7782, 0.7591], ["Y", 0.7484, 0.445, 0.5296], ["O", 0.6734, 0.0053, 0.7053], ["O", 0.8713, 0.3641, 0.9886], ["O", 0.5704, 0.3498, 0.7684], ["O", 0.7821, 0.7823, 0.6222], ["Y", 0.3806, 0.3337, 0.732], ["O", 0.3806, 0.1585, 0.8677], ["O", 0.0546, 0.5181, 0.497], ["O", 0.0893, 0.1679, 0.585], ["O", 0.8181, 0.5901, 0.5753], ["O", 0.9646, 0.3674, 0.6623], ["O", 0.9972, 0.7959, 0.562], ["Zr", 0.5489, 0.2998, 0.6325], ["Y", 0.9852, 0.0528, 0.9257], ["Y", 0.3896, 0.3751, 0.9085], ["O", 0.0284, 0.4859, 0.7428], ["O", 0.5252, 0.2504, 0.9526], ["Y", 0.2926, 0.486, 0.6319], ["O", 0.467, 0.8622, 0.7463], ["N", 0.0411, 0.1282, 0.6884], ["Y", 0.6392, 0.0929, 0.534], ["O", 0.3666, 0.3844, 0.9863], ["O", 0.5765, 0.1169, 0.6006], ["O", 0.3821, 0.8495, 0.4544], ["O", 0.9707, 0.0417, 0.7782], ["O", 0.9951, 0.7233, 0.9462], ["Y", 0.1416, 0.6457, 0.5441], ["Zr", 0.8739, 0.0572, 0.7145], ["Y", 0.9069, 0.2066, 0.6249], ["O", 0.3423, 0.5731, 0.5636], ["O", 0.5898, 0.4262, 0.5783], ["O", 0.9708, 0.528, 0.8882], ["Y", 0.4374, 0.7406, 0.5242]]}, "definitions": "The barrier for holes is the channel's valence edge less the insulator's, and that for electrons is the insulator's conduction edge less the channel's. By our own rule, the glass's valence edge passes over one filled level for every 20 anions, which in oxides usually puts it 0.2 to 0.7 eV under the highest, and with nitrogen can put it further. Its conduction edge passes over up to as many empty levels that are spread over fewer than ten atoms.", "run_times": ["r²SCAN and HSE06 on the channel's crystal in our DFT code (8 atoms): 26 s on 16 vCPUs (Intel Xeon).", "melt, quench and vibrations of the glass with PET-MAD, 6 runs (103 atoms): 880 to 2,681 s each on 4 vCPUs (AMD EPYC, Intel Xeon).", "r²SCAN relaxation of the glass in our DFT code, 6 runs (103 atoms): 172 to 468 s each on 16 vCPUs (AMD EPYC, Intel Xeon).", "levels of the glass in our DFT code, once with HSE06 and twice with dielectric-dependent PBE0, 6 runs (103 atoms): 331 to 553 s each on 16 vCPUs (AMD EPYC, Intel Xeon).", "melt and quench of the insulator on the channel with PET-MAD, 10 runs (214 atoms): 528 to 1,082 s each on 16 vCPUs (AMD EPYC, Intel Xeon).", "r²SCAN relaxation of the stack in our DFT code, 10 runs (214 atoms): 134 to 259 s each on 16 vCPUs (AMD EPYC, Intel Xeon)."]}